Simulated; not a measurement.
{"formula": "IrPt3", "space_group": "P4/nmm", "property": "Mössbauer parameters", "of": {"nucleus": "193Ir"}, "method": {"name": "r²SCAN", "program": "dft", "known_error": "These runs use's own PAW data, which differ from the ground state's."}, "notes": ["Spin–orbit coupling is left out, which can move the gradients at and beside Ir and Pt. In our tests it moved some heavy elements' by next to nothing, and Bi's in Bi₂Se₃ by over half."], "caution": "The crystal's structure or ground state is in some doubt; see the notes after the results.", "structure": {"origin_choice": 2, "cell": {"a": 2.757, "c": 15.803}, "sites": [["Ir", "2c", 0.25, 0.25, 0.0573], ["Pt", "2c", 0.25, 0.25, 0.3098], ["Pt", "2c", 0.25, 0.25, 0.5631], ["Pt", "2c", 0.25, 0.25, 0.8188]], "relaxed_in": "r²SCAN", "starting_structure": "a calculated one from the Alexandria database"}, "values": {"sites": {"Ir": {"isomer_shift_mm_per_s": -0.12, "quadrupole_splitting_mm_per_s": -0.42, "Vzz_1e21_V_per_m2": -2.76, "asymmetry": 0, "Vzz_axis": "along c"}}}, "ground_state": {"method": "r²SCAN", "program": "dft", "energy_above_hull_meV_per_atom": 10, "magnetic_order": "none"}, "notes_on_the_results": {"notes": ["The parameters are for atoms at rest. Velocities are for the γ ray of 73 keV. The splitting has the sign of eQVzz, for the ground level's tabulated quadrupole moment Q of +751 mb (Stone, IAEA, INDC(NDS)-0833, 2021).", "By Löwdin's projections in the DFT code, Ir's d orbitals hold 7.84 electrons, and dxy + dx²−y² − (dxz + dyz)/2 − dz² is −0.02, with z along the axis of Vzz. These counts move charge from anions to cations, so they compare only between sites with like neighbours, and to about 0.03 electron. A positive imbalance makes Vzz more positive, but uneven p orbitals, which aren't counted, often outweigh it.", "The isomer shift is against Ir metal, from the density at the nucleus by a straight line that is fitted to the measured shifts of 7 sites. So few sites make the known error itself unsure, and five of them are complex ions, which we calculated in salts of our own choice.", "The remaining notes are on the crystal's structure and ground state.", "Learned potentials relaxed some other structures of this formula and put them higher, and DFT didn't calculate them, so one may still be lower."]}, "run_times": {"this_property": ["r²SCAN single point with electric field gradients (8 atoms, 3,528 k-points): 1.8 min on 4 vCPUs (Intel Xeon).", "r²SCAN single point with electric field gradients on a coarser k-mesh as a check (8 atoms, 1,536 k-points): 26 s on 4 vCPUs (Intel Xeon).", "r²SCAN single point (8 atoms, 784 k-points): 25 s on 4 vCPUs (AMD EPYC).", "Together these used 11 vCPU-minutes."]}}